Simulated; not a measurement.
{"formula": "ZrCo3B2", "space_group": "R-3m", "property": "surface energy and work function", "of": {"face": "(1 1 -2 0)", "terminations": ["B, with 2 B at 0.52 Å beneath it as cut", "Zr3Co3, with B at 1.05 Å beneath it as cut"]}, "method": {"name": "r²SCAN on a slab", "program": "dft", "known_error": "In our r²SCAN tests, work functions were 0.2 eV too low on average and up to 0.7 (37 faces of 16 crystals), and five elements' mean surface energies within 21% of measurement; compounds' are untested."}, "notes": ["The slab has no spin, so any moment that Co would take up at the face is left out.", "The surface stress is rough: in our test on one face of a metal, it went from 0.8 to 1.9 N/m with the mesh and the thickness.", "The cut breaks 27.7 Zr–Co (2.72 to 2.98 Å), 13.8 Co–B (2.02 to 2.19 Å), 13.8 Co–Co (2.43 to 2.45 Å), 13.8 Zr–B (2.63 Å) and 2.3 B–B (2.09 Å) bonds per nm², for the two new faces together.", "The slab's two sides differ, so its energy and stress are their means, and any pair of numbers is in the order of the terminations.", "The slab is bare and stoichiometric. A learned potential (PET-OMat) chose its cut and starting positions, from which r²SCAN relaxed it, with its middle held. A reconstruction may have been missed, and no other thickness was tried.", "The remaining notes are on the crystal's structure and ground state.", "A measured crystal that otherwise matches it is reported with a distortion to a lower symmetry, which the calculated one lacks.", "r²SCAN puts the magnetic metals Cr, Fe and Co too low in energy beside many of their compounds, so one that has been made can seem unstable, most of all where that element is among its competing phases."], "structure": {"cell": {"a": 8.343, "c": 8.998}, "sites": [["Zr", "3a", 0, 0, 0], ["Zr", "6c", 0, 0, 0.3298], ["Co", "9d", 0.5, 0, 0.5], ["Co", "18h", 0.1659, 0.8341, 0.5274], ["B", "18f", 0.3746, 0, 0]], "relaxed_in": "r²SCAN", "starting_structure": "a measured one from the Crystallography Open Database", "slab": {"atoms": 54, "thickness_A": 12.5, "surface_cell": {"a": 5.67, "b": 7.69, "gamma": 96.9}}}, "values": {"mean_surface_energy_J_per_m2": 2.9, "work_function_eV": [5.34, 4.76], "mean_tensile_surface_stress_averaged_over_directions_N_per_m": 1.3, "outer_atoms_move_out_from_slab_middle_A": [{"B": -0.57}, {"Zr": -0.18, "Co": 0.05}]}, "ground_state": {"method": "r²SCAN", "program": "dft", "energy_above_hull_meV_per_atom": 47, "magnetic_order": "none"}, "notes_on_the_results": {"notes": ["The remaining notes are on the crystal's structure and ground state.", "The crystal's relaxation began in space group R-3 with 18 atoms in the primitive cell, and ended within 0.03 Å of the higher symmetry of space group R-3m."]}, "run_times": {"this_property": ["The learned potential PET-OMat, first guess at the structure, which DFT may not use (18 atoms): 9 s on 4 vCPUs (Intel Xeon).", "The learned potential PET-OMat, screening and relaxations of candidate slabs, 3 runs (at most 112 atoms): from 85 s (1 face) to 3.1 min (12 faces) on 16 vCPUs (AMD EPYC), summing to 7.1 min.", "r²SCAN relaxation in a fixed cell, 5 runs (cell with vacuum): from 53 s (36 atoms, 49 k-points, 5 steps) to 6.2 min (108 atoms, 20 k-points, 7 steps) on 16 vCPUs (Intel Xeon), summing to 16 min.", "r²SCAN single point, 10 runs: from 37 s (18 atoms, 1,280 k-points) to 2.9 min (36 atoms, 595 k-points) on 16 vCPUs, summing to 19 min.", "Together these used 11 vCPU-hours.", "These runs were for 5 cuts of its faces together."]}}